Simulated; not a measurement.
{"formula": "CoAuSe2", "space_group": "R-3m", "property": "Bader charges", "method": {"name": "r²SCAN, with Bader's analysis of the density", "program": "our DFT code", "known_error": "In our tests on over 100 crystals, our DFT code's and VASP's mean charges of an element differed by 0.01 e in the median, and by about 0.3 e at most, in perchlorates, where our DFT code's match a calculation with all the electrons."}, "notes": ["A Bader charge is not an oxidation state: in a salt it's usually smaller, and in an alloy it also counts how the atoms share the space.", "Our own script averages the atoms' charges, and gives any maximum of the density on a bond between two like atoms of a non-metal or metalloid to those atoms.", "Electrons between the atoms, as in an electride, count as an atom's unless the density has a maximum there.", "The values leave out spin–orbit coupling."], "caution": "The crystal's structure or ground state is in some doubt; see the notes after the results.", "structure": {"cell": {"a": 3.539, "c": 21.808}, "sites": [["Co", "3a", 0, 0, 0], ["Au", "3b", 0, 0, 0.5], ["Se", "6c", 0, 0, 0.3885]], "relaxed_in": "r²SCAN", "starting_structure": "a calculated one, made by putting other elements into a structure from the Materials Project or the Crystallography Open Database and relaxing it with the learned potential PET-OMat"}, "values": {"mean_charges_e": {"Co": 0.61, "Au": 0.04, "Se": -0.33}, "mean_basin_volumes_Å3": {"Co": 10.2, "Au": 26.6, "Se": 21.0}}, "ground_state": {"method": "r²SCAN", "program": "our DFT code", "energy_above_hull_meV_per_atom": 0, "magnetic_order": "none"}, "notes_on_the_results": {"notes": ["The remaining notes are on the crystal's structure and ground state.", "The ground state's bands, in r²SCAN, touch or overlap only slightly, and that functional can close a real gap.", "Spin–orbit coupling takes the ground state's density of states at the Fermi level from 0.05 to 0.08 per eV per atom."]}, "run_times": {"this_property": ["Our DFT code, r²SCAN single point with Bader charges (4 atoms, 2,700 k-points): 24 s on 4 vCPUs (AMD EPYC)."]}}